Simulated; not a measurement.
{"formula": "MgNb2O6", "space_group": "Pbcn", "property": "lattice thermal conductivity", "of": {"temperature_K": 300}, "method": {"name": "the phonons' Boltzmann equation with three-phonon, four-phonon and isotope scattering, and wave-like tunnelling between branches, on forces from r²SCAN", "program": "The DFT code, phono3py 4.13 and FourPhonon 1.3, with our own scripts for the force constants", "known_error": "In our test of r²SCAN near 300 K on 44 crystals that are bonded in three dimensions, it lay typically 13% above single crystals' measured values and 50% above polycrystals', and one in ten was off by a factor of 2."}, "notes": ["The conductivity is a mean over directions, for the perfect lattice as it is at 0 K, whether or not that survives to this temperature.", "The force constants were fitted to the forces in 40 randomly displaced supercells, with Born charges found by perturbation theory with r²SCAN.", "The strongest bonds set the cubic forces' share, which says little of a loosely held atom.", "The carriers' medians are weighted by the heat that each mode carries, and that of the free path needn't be the product of the other two. These medians follow whichever modes still carry the heat, so more scattering can raise them.", "Branches are counted from the lowest at each wavevector.", "The phonons' mesh has 147 wavevectors, and a listed mode's share of the heat is that of all its equivalent wavevectors together. The modes nearest Γ also stand for the longer waves that the mesh misses, so their shares, and those of the lowest frequencies, depend on the mesh.", "Tunnelling between branches is in the conductivity, and is left out of the shares of the heat and of the medians. Tunnelling isn't calculated again for any figure in grains, with one isotope or without four-phonon scattering.", "The grains' walls are taken to scatter every phonon.", "Wavevectors q are in the reciprocal axes of the conventional cell.", "The remaining notes are on the crystal's structure and ground state.", "In a wide-gap oxide of Ti, V, Nb, Ta, Mo or W, the gap in r²SCAN is typically 0 to 15% below the measured edge of absorption, by our tests."], "structure": {"cell": {"a": 14.218, "b": 5.716, "c": 5.028}, "sites": [["Mg", "4c", 0, 0.1655, 0.25], ["Nb", "8d", 0.1597, 0.3161, 0.748], ["O", "8d", 0.0793, 0.1154, 0.5904], ["O", "8d", 0.0958, 0.3948, 0.0714], ["O", "8d", 0.2444, 0.375, 0.4202]], "relaxed_in": "r²SCAN", "starting_structure": "a measured one from the Crystallography Open Database"}, "values": {"conductivity_W_per_m_K": 6.1, "conductivity_by_axis_W_per_m_K": {"a": 5.3, "b": 5.0, "c": 8.2}, "isotopically_pure_conductivity_W_per_m_K": 6.2, "conductivity_in_100_nm_grains_W_per_m_K": 4.3, "lattice_thermal_diffusivity_mm2_per_s": 2.3, "isochoric_heat_capacity_MJ_per_m3_K": 2.7, "heat_carriers": {"median_free_path_nm": 37, "median_speed_km_per_s": 3.4, "median_lifetime_ps": 10, "percent_of_heat_capacity_that_carries_half_the_heat": 0.68}, "frequency_below_which_heat_is_carried_cm-1": {"50%": 71, "90%": 214}, "percent_of_heat_by_frequency_cm-1": {"0 to 50": 25, "50 to 100": 45, "100 to 150": 13, "150 to 200": 6, "200 to 250": 3, "250 to 300": 3, "300 to 350": 2, "over 350": 4}, "percent_of_heat_by_branch": {"1": 24, "2": 19, "3": 20, "4": 4, "5": 8, "6": 3, "7 to 108": 21}, "modes_that_carry_the_most_heat": [{"branch": 3, "at": "q = (1/3, 0, 0)", "equivalent_wavevectors": 2, "frequency_cm-1": 53, "speed_km_per_s": 6.4, "lifetime_ps": 27, "percent_of_heat": 4.8}, {"branch": 1, "at": "q = (1/3, 1/7, 0)", "equivalent_wavevectors": 4, "frequency_cm-1": 40, "speed_km_per_s": 3.4, "lifetime_ps": 53, "percent_of_heat": 4.7}, {"branch": 3, "at": "q = (0, 0, 1/7)", "equivalent_wavevectors": 2, "frequency_cm-1": 68, "speed_km_per_s": 6.5, "lifetime_ps": 19, "percent_of_heat": 4.3}, {"branch": 1, "at": "q = (1/3, 0, 1/7)", "equivalent_wavevectors": 4, "frequency_cm-1": 45, "speed_km_per_s": 3.6, "lifetime_ps": 35, "percent_of_heat": 3.8}, {"branch": 1, "at": "q = (1/3, 1/7, 1/7)", "equivalent_wavevectors": 8, "frequency_cm-1": 54, "speed_km_per_s": 3.6, "lifetime_ps": 17, "percent_of_heat": 3.1}, {"branch": 5, "at": "q = (1/3, 0, 1/7)", "equivalent_wavevectors": 4, "frequency_cm-1": 88, "speed_km_per_s": 5.8, "lifetime_ps": 10, "percent_of_heat": 2.8}, {"branch": 3, "at": "q = (0, 1/7, 0)", "equivalent_wavevectors": 2, "frequency_cm-1": 54, "speed_km_per_s": 6.2, "lifetime_ps": 15, "percent_of_heat": 2.5}, {"branch": 2, "at": "q = (1/3, 0, 0)", "equivalent_wavevectors": 2, "frequency_cm-1": 35, "speed_km_per_s": 4.3, "lifetime_ps": 30, "percent_of_heat": 2.4}], "heat_capacity_weighted_anharmonic_linewidth_percent_of_frequency": 1.7, "cubic_forces_at_classical_thermal_displacements_percent_of_harmonic": 14, "four_phonon_percent_of_heat_carrying_phonons_scattering": 3, "tunnelling_percent_of_conductivity": 10}, "ground_state": {"method": "r²SCAN", "program": "dft", "energy_above_hull_meV_per_atom": 0, "magnetic_order": "none"}, "notes_on_the_results": {"notes": ["The conductivity would be 3% higher without four-phonon scattering, and unchanged in the relaxation-time approximation.", "Our own correction for the longest sound waves, which phono3py's mesh samples poorly, gives 17% of the conductivity.", "A separate calculation of its harmonic spectrum, by frozen waves, found no imaginary mode at its own wavevectors."]}, "run_times": {"this_property": ["Drawing of randomly displaced supercells: 3 s on 4 vCPUs (AMD EPYC).", "r²SCAN single point, 44 runs: from 10 s (108 atoms, 3 k-points) to 59 s (180 atoms, 6 k-points) on 16 vCPUs, summing to 16 min.", "r²SCAN DFPT permittivity and Born charges with their ground state (36 atoms, 24 k-points, further k-points of its own for the field's response): 18 s on 16 vCPUs (AMD EPYC).", "phono3py and FourPhonon, phonon Boltzmann transport with three-phonon scattering and randomly sampled four-phonon processes, after a fit of force constants to given forces (36 atoms, 147 three-phonon q-points): 14 min on 16 vCPUs (AMD EPYC).", "Together these used 8.1 vCPU-hours."]}}